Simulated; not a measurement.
{"formula": "CaH2P2O7", "space_group": "C2/c", "property": "point defect", "of": {"defect": "Mg on Ca's site"}, "method": {"name": "HSE06 supercell at one k-point, with the atoms held where r²SCAN left them after a search in PBEsol, and corrected for its size", "program": "VASP 6.6.1, with our DFT code for the band gap and the permittivities, and pydefect 0.10.1 for the correction", "known_error": "This sort of defect wasn't checked systematically, but donors' levels deeper than 0.1 eV were 0.3 eV from measured ones on average, and anion vacancies' 0.5 eV; it binds localised holes less deeply than our study in r²SCAN, by up to 2 eV in the widest gaps."}, "notes": ["Charges from +2 to −2 were calculated, in a supercell of 96 atoms whose images lie 10.9 Å apart. There, at one mean-value k-point, away from Γ, VASP relaxed 17 defect structures with PBEsol, and then, with r²SCAN, the best at each charge that the defect held. A relaxation stops, often at its first step in the second functional, once it is predicted to gain under 4 meV more in the first or 8 meV in the second, and that gain is counted. One that runs out of steps may have up to 50 meV left. The size correction (after Kumagai and Oba) uses a static permittivity of 5.0 to 7.0 by axis.", "An electron that might trap itself beside it wasn't sought.", "The remaining notes are on the crystal's structure and ground state.", "The gap in r²SCAN is typically 20 to 30% too narrow, by our tests."], "caution": "Some of these results are doubtful; see the notes after them.", "values": {"stable_charges": null, "transition_levels": null}, "structure": {"cell": {"a": 7.355, "b": 8.094, "c": 9.81, "beta": 100.97}, "sites": [["Ca", "4a", 0, 0, 0], ["H", "8f", 0.2138, 0.293, 0.1509], ["P", "8f", 0.1643, 0.3849, 0.6907], ["O", "4e", 0, 0.5252, 0.25], ["O", "8f", 0.0918, 0.24, 0.6049], ["O", "8f", 0.1949, 0.1728, 0.174], ["O", "8f", 0.2433, 0.0206, 0.8755]], "relaxed_in": "r²SCAN", "starting_structure": "a calculated one from the Materials Project"}, "ground_state": {"method": "r²SCAN", "program": "our DFT code", "energy_above_hull_meV_per_atom": 0, "magnetic_order": "none"}, "notes_on_the_results": {"notes": ["VASP then ran HSE06 on two of the defect's structures and on the perfect cell, with the atoms held. Those are the states that were stable in r²SCAN or might become so, and the hybrid hasn't tested any other charge. The valence-band top is the perfect cell's highest level, moved by r²SCAN's step from its k-point to the true top, and the gap of 7.7 eV is HSE06's by our DFT code.", "Its levels in HSE06 aren't settled, since the study in r²SCAN, with self-interaction taken out, traps a hole on it, and the hybrid binds it less than that study does, and by under 0.6 eV if at all, on a structure from that study.", "Counting from the valence-band top, the study from r²SCAN's energies, in the same gap, has (+1/0) at 1.61 eV. That study's energy at a charge of +1 isn't plain r²SCAN's, whose self-interaction tends to spread a carrier. The trapped hole's energy is taken from its orbital, as calculated in the same structure without that carrier.", "These further numbers aren't settled. By HSE06's own states, at +1 and 0, (+1/0) lies 0.54 eV above the valence-band top."]}, "run_times": {"this_property": ["Our DFT code, r²SCAN single point (24 atoms, 30 k-points): 14 s on 4 vCPUs (AMD EPYC).", "Our DFT code, HSE06 single point with band energies (24 atoms, 18 k-points, bands at 1 k-point): 42 s on 16 vCPUs (AMD EPYC).", "Our DFT code, r²SCAN single point with band energies (24 atoms, 75 k-points, bands at 4 k-points): 4 s on 16 vCPUs (AMD EPYC).", "Our DFT code, r²SCAN DFPT Γ-point phonons, permittivity and Born charges with their ground state (24 atoms, 30 k-points, further k-points of its own for the field's response): 35 s on 16 vCPUs (AMD EPYC).", "pydefect, finite-size charge corrections, 21 runs: 2 to 3 s each on 4 vCPUs, summing to 45 s.", "Its runs, timed or not, include those on the perfect crystal, and the semilocal search for the defect's structures."]}}